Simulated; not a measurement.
{"formula": "BrF3", "space_group": "Cmc2_1", "property": "spin–orbit splittings at the band edges", "method": {"name": "r²SCAN with spin–orbit coupling", "program": "dft", "known_error": "In our tests on 11 semiconductors with no atom heavier than tellurium, r²SCAN's split-off energies were typically 5% under the measured ones (in Carrier and Wei, arXiv:cond-mat/0403409), while its gaps are usually too narrow, and its spin splittings have had only one test against measurement (Sakano et al., arXiv:1205.3005)."}, "notes": ["The bands, and so the gap, were made self-consistent with spin–orbit coupling, with no atom moved.", "Coordinates of k are in the reciprocal axes of the conventional cell.", "The remaining notes are on the crystal's structure and ground state.", "The gap of a halide in r²SCAN+rVV10 is typically 25 to 35% too narrow, by our tests."], "values": {"r²SCAN_gap_without_the_coupling_eV": 2.77, "r²SCAN_gap_with_the_coupling_eV": 2.72, "valence_top_at": "zone-boundary point k = (0, 1, 0)", "conduction_bottom_at": "near k = (0.03, 0.08, 0)", "valence_spin_splitting_meV": 0, "valence_spin_splitting_coefficient_α_eV_Å": 0.06, "conduction_spin_splitting_meV": 51, "conduction_spin_splitting_coefficient_α_eV_Å": 0.36}, "structure": {"cell": {"a": 5.159, "b": 7.319, "c": 6.318}, "sites": [["Br", "4a", 0, 0.1582, 0], ["F", "4a", 0, 0.0805, 0.6562], ["F", "4a", 0, 0.2569, 0.2541], ["F", "4a", 0, 0.3847, 0.8897]], "relaxed_in": "r²SCAN+rVV10", "starting_structure": "a measured one from the Crystallography Open Database"}, "ground_state": {"method": "r²SCAN+rVV10", "program": "dft", "energy_above_hull_meV_per_atom": 0, "magnetic_order": "none"}, "notes_on_the_results": {"notes": ["Without the coupling, neither edge is a threefold level that lies clear of the other bands, so no split-off energy is given.", "Spins at the valence edge: the band's two branches lie within 1 meV of each other. Near the zone-boundary point k = (0, 1, 0) they part by 2αk, with a linear coefficient α of 0.06 eV Å along [1 0 0] and next to nothing across it. The spins keep mostly to one axis, along [0 1 0]. Their component along it makes up 100% of their squared length, with each direction of k weighted by its splitting squared. Rashba's pattern makes up 50% of the spins' squared length, with the same weights.", "Spins at the conduction edge: the band's two branches lie 51 meV apart. The edge lies 0.079 Å⁻¹ from Γ, where time reversal makes them meet, and 12 meV lower than the band there. Near Γ they part by 2αk, with a linear coefficient α of 0.36 eV Å along [0 1 0], 0.12 along [1 0 0], and next to nothing at right angles to both. The spins keep mostly to one axis, along [1 0 0]. Their component along it makes up 96% of their squared length, with each direction of k weighted by its splitting squared. But the spin–orbit field that splits the branches keeps less to one axis than the spins do, since they follow it more fully along some axes than along others. The field's share, which is the largest α² over the sum of α² along α's three principal axes, is 91%, and counts as the overall share. Rashba's pattern makes up 70% of the spins' squared length, with the same weights.", "The remaining notes are on the crystal's structure and ground state.", "Its volume ends 7% smaller than in the measured structure from which it began. The calculation leaves out thermal and zero-point expansion."]}, "run_times": {"this_property": ["r²SCAN single point, 2 runs (8 atoms): 7 s (96 k-points) and 9 s (294 k-points) on 4 vCPUs (AMD EPYC).", "r²SCAN single point with band energies, 2 runs (8 atoms, 96 k-points): 6 s (bands at 8 k-points) and 11 s (bands at 110 k-points) on 4 vCPUs (AMD EPYC).", "r²SCAN+SOC single point with band energies (8 atoms, 96 k-points, with a search for the band edges over many further k-points): 12 s on 16 vCPUs (AMD EPYC).", "Together these used 5.4 vCPU-minutes."]}}